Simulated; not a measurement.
{"material": "amorphous SiO₂/largely crystalline HfO₂ with an oxide layer of Li, at 3.6×10¹⁴ cations/cm²", "family": "thinner and thicker dipole layers between amorphous silica and largely crystalline hafnia", "design": {"dopant": "Li", "codopant": null, "share": 50, "cations": 4}, "added_cations_1e14_per_cm2": {"Li": 3.63}, "method": "Learned potentials made this structure. NEP89 quenched the two films, and PET-MAD relaxed them, and then, with every mass set to 25 u, melted the middle of the stack at 5000 K, held it at 3200 K for 4.5 ps, cooled it to 1400 K in 9 ps and then to 100 K, and relaxed it. r²SCAN at 500 eV (PAW, Γ point, dipole correction) then relaxed it for up to 12 steps, towards 0.12 eV/Å. Atoms tagged 0 stayed where the potentials put them, and those tagged 2 moved as one body. The undoped stacks' and crystalline oxides' values were calculated beforehand in the DFT code, with the same PAW files. A threshold shift is the vacuum step of a blank, which is the same stack with a layer of HfO₂, less this stack's. The blank's layer has as many cations as this one. What HSE06 adds to the blank is taken from a blank with eight. No cell was tested for whether bonds still join the silica to the hafnia.", "check_against_measurements": "At this dose the method failed its check. With La, Al and Y, mean shifts from the blank were 0.165 V off, where predicting no shift gives 0.166, though the three came out in the measured order. From the stack with no layer, which wasn't the check's zero, they were 0.05 V off. The measured values were interpolated or scaled from other doses, and the other elements and quantities are unchecked at this one. No measured shift was compared for Li.", "limits": "There is no silicon channel, gate metal or fixed charge, and the layer was put at the interface by hand. The potentials have no explicit long-range electrostatics. PET-MAD's energies favour large dipoles more than r²SCAN's do, so it probably exaggerates differences between layers. The slab's free faces can set its gap. The melt's height is fixed by an assumed volume for each oxide, which the added thickness mostly repeats.", "note": "This is one small glass. Its step scatters from glass to glass by 0.6 to 1.2 V, depending on the layer, so only the mean of many is a prediction. A state's shares are as the DFT code divides it among the atoms, and another division would give other shares.", "zero_of_the_shifts": "The blank only adds HfO₂ to HfO₂, which should shift nothing, yet its vacuum step lies 0.21 ± 0.05 V from that of the stack with no layer, for an unknown cause. So the zero of these shifts is unsure by about that much, and those from the blank were mostly more negative than the measured ones.", "threshold_shift_of_all_cells_V": {"mean": -0.721, "standard_error": 0.085, "cells": 127, "mean_from_the_stack_with_no_layer": -0.509}, "r2SCAN": {"vacuum_step_hafnia_less_silica_eV": -1.162, "slab_gap_eV": 4.221, "highest_filled_state_shares": {"Si": 0.0, "O": 0.94, "Hf": 0.06, "Li": 0.0}, "lowest_empty_state_shares": {"Si": 0.01, "O": 0.38, "Hf": 0.61, "Li": 0.01}, "threshold_shift_V": -0.176, "largest_force_left_eV_per_angstrom": 0.093, "dopants": {"Li": {"effective_coordination_number": 3.05, "oxygen_bond_angstrom": 1.948, "share_of_its_oxygens_on_Si": 0.38, "share_of_its_oxygens_on_Hf": 0.85}}, "Si_O_Si_bridges": 41, "oxygens_on_one_Si": 14, "O_O_bonds": 0}, "structure_from_the_learned_potentials": {"cell_angstrom": [10.5, 10.5, 27.0], "elements": "Si O O O O Si Si O O O Si O Si O O Si Si O Si Si O O O O O O O Si O O Si O O O O O O O Si O Si Si O O Si O Si O O O O Si O O O O Si O O O Si O O Si O O Si O O Si Si Si O O O O Hf O O Hf Hf O O O O O Hf O O O O O Hf O O O Hf O O O O O O Hf O O Hf Hf Hf O O O O O Hf O O Hf Hf Hf O O Hf O O Hf O O O O Hf Hf O O Hf O Hf O Hf Hf O Hf Hf O Li O O Li Li Li", "tags": "111110100100100011010101010011010011110010011010100100100001111001011011112111211211121112121122212211112122121221111112222221212122112222122222111111", "positions_angstrom": [[6.868, 1.39, 12.391], [7.005, 6.87, 13.223], [3.194, 9.234, 10.542], [4.195, 2.638, 14.704], [10.063, 5.383, 10.289], [1.683, 9.349, 5.932], [9.295, 6.619, 9.635], [3.358, 4.165, 8.528], [4.925, 0.256, 5.689], [1.312, 8.753, 12.158], [9.61, 0.079, 6.116], [5.833, 0.377, 8.156], [4.652, 2.64, 10.847], [0.012, 7.313, 8.808], [5.95, 8.423, 5.36], [5.747, 9.278, 8.426], [7.478, 2.636, 9.857], [3.954, 3.928, 11.58], [7.364, 8.308, 6.204], [8.66, 9.886, 13.669], [2.105, 6.207, 7.775], [10.186, 3.061, 11.575], [8.967, 1.576, 5.938], [9.812, 3.28, 14.25], [4.511, 8.769, 7.481], [5.571, 8.725, 9.898], [7.072, 8.589, 7.787], [4.584, 9.181, 5.887], [1.866, 0.792, 12.017], [8.492, 9.855, 15.292], [1.116, 0.447, 8.237], [7.689, 1.462, 10.969], [8.209, 4.13, 6.628], [3.106, 8.949, 5.209], [2.643, 6.468, 12.249], [8.475, 7.339, 10.875], [5.874, 2.951, 9.775], [9.043, 8.374, 13.162], [8.014, 2.541, 6.86], [8.266, 6.064, 8.529], [1.98, 7.65, 13.169], [0.682, 6.831, 7.404], [0.907, 7.991, 6.325], [0.812, 6.973, 14.103], [8.434, 7.005, 12.515], [1.533, 2.036, 8.222], [2.985, 1.852, 15.368], [8.243, 2.182, 8.432], [1.926, 4.946, 10.401], [2.145, 10.183, 7.244], [6.48, 2.259, 6.452], [1.852, 9.947, 11.134], [10.131, 0.107, 7.674], [10.202, 5.732, 6.748], [9.183, 5.133, 15.735], [7.892, 6.78, 6.035], [8.597, 5.654, 6.979], [3.987, 2.076, 7.262], [8.492, 9.428, 5.797], [9.192, 5.492, 12.661], [2.627, 4.868, 11.878], [3.74, 6.668, 9.694], [7.98, 4.0, 10.608], [5.31, 1.259, 6.893], [0.48, 10.253, 5.238], [3.524, 1.949, 9.898], [3.064, 2.584, 8.46], [1.07, 10.328, 9.746], [4.89, 7.804, 11.971], [2.675, 5.5, 9.095], [4.203, 7.981, 10.534], [9.376, 4.389, 11.333], [3.181, 8.209, 14.137], [7.253, 2.442, 13.552], [2.076, 9.042, 19.977], [3.608, 10.164, 18.104], [7.087, 9.041, 16.525], [5.417, 8.32, 17.586], [9.075, 9.042, 19.976], [5.086, 7.21, 13.868], [1.89, 6.275, 17.629], [3.827, 8.716, 21.79], [3.852, 5.335, 17.998], [2.919, 2.492, 16.911], [0.289, 10.204, 18.078], [2.072, 1.069, 19.776], [0.426, 4.993, 14.508], [0.369, 4.938, 18.188], [4.45, 5.325, 13.761], [5.575, 3.79, 19.976], [8.04, 2.343, 16.673], [9.076, 3.794, 19.979], [5.721, 6.308, 17.616], [5.629, 8.998, 15.089], [3.825, 1.023, 21.73], [0.324, 6.275, 21.741], [3.827, 10.155, 20.259], [6.127, 4.329, 16.009], [7.326, 6.274, 21.735], [2.077, 3.794, 19.974], [2.367, 7.971, 16.803], [7.579, 10.258, 18.022], [4.687, 6.618, 15.885], [7.953, 3.497, 15.103], [0.328, 3.464, 21.789], [7.612, 7.202, 16.898], [5.575, 7.57, 21.366], [0.325, 10.157, 20.26], [4.192, 4.526, 15.472], [7.324, 3.464, 21.791], [2.923, 0.248, 15.744], [0.325, 8.718, 21.789], [9.073, 1.07, 19.779], [1.622, 4.228, 12.995], [0.534, 1.944, 12.992], [5.302, 1.61, 11.949], [9.781, 0.451, 13.289], [9.227, 1.054, 17.712], [9.139, 5.978, 17.58], [9.075, 7.57, 21.367], [9.077, 6.321, 19.782], [3.827, 6.274, 21.738], [5.575, 2.318, 21.366], [5.573, 1.069, 19.78], [0.325, 1.024, 21.732], [1.988, 0.835, 17.73], [7.324, 8.715, 21.79], [1.581, 2.116, 14.671], [5.573, 6.317, 19.782], [0.057, 7.225, 17.165], [9.076, 2.319, 21.365], [2.075, 7.571, 21.37], [0.334, 2.13, 17.497], [7.291, 5.022, 18.211], [0.326, 4.909, 20.267], [5.576, 9.04, 19.974], [3.826, 4.908, 20.265], [7.326, 1.023, 21.737], [3.919, 9.007, 16.335], [7.326, 4.906, 20.264], [2.074, 6.321, 19.785], [2.076, 2.319, 21.362], [7.327, 10.157, 20.263], [3.825, 3.465, 21.79], [0.688, 8.184, 15.754], [1.938, 5.009, 15.906], [7.231, 10.332, 12.886], [1.327, 3.564, 17.18], [6.558, 3.296, 17.637], [6.476, 8.91, 11.597]]}, "structure_after_r2SCAN": {"cell_angstrom": [10.5, 10.5, 27.0], "elements": "Si O O O O Si Si O O O Si O Si O O Si Si O Si Si O O O O O O O Si O O Si O O O O O O O Si O Si Si O O Si O Si O O O O Si O O O O Si O O O Si O O Si O O Si O O Si Si Si O O O O Hf O O Hf Hf O O O O O Hf O O O O O Hf O O O Hf O O O O O O Hf O O Hf Hf Hf O O O O O Hf O O Hf Hf Hf O O Hf O O Hf O O O O Hf Hf O O Hf O Hf O Hf Hf O Hf Hf O Li O O Li Li Li", "tags": "111110100100100011010101010011010011110010011010100100100001111001011011112111211211121112121122212211112122121221111112222221212122112222122222111111", "positions_angstrom": [[6.888, 1.07, 12.303], [7.068, 6.403, 13.101], [3.288, 9.119, 10.444], [4.269, 2.083, 14.538], [10.072, 5.173, 10.111], [1.683, 9.349, 5.932], [9.348, 6.51, 9.619], [3.358, 4.165, 8.528], [4.925, 0.256, 5.689], [1.467, 8.445, 12.044], [9.61, 0.079, 6.116], [5.833, 0.377, 8.156], [4.687, 2.395, 10.796], [0.012, 7.313, 8.808], [5.95, 8.423, 5.36], [5.747, 9.278, 8.426], [7.504, 2.489, 9.876], [3.96, 3.685, 11.466], [7.364, 8.308, 6.204], [8.715, 9.615, 13.663], [2.105, 6.207, 7.775], [10.326, 2.833, 11.391], [8.967, 1.576, 5.938], [9.881, 2.932, 14.077], [4.511, 8.769, 7.481], [5.663, 8.679, 9.887], [7.072, 8.589, 7.787], [4.584, 9.181, 5.887], [1.973, 0.528, 11.995], [8.606, 9.635, 15.314], [1.116, 0.447, 8.237], [7.715, 1.227, 10.892], [8.209, 4.13, 6.628], [3.106, 8.949, 5.209], [2.92, 6.163, 12.386], [8.583, 7.168, 10.916], [5.91, 2.808, 9.784], [9.023, 8.046, 13.287], [8.014, 2.541, 6.86], [8.266, 6.064, 8.529], [2.088, 7.386, 13.135], [0.682, 6.831, 7.404], [0.907, 7.991, 6.325], [0.908, 6.696, 14.021], [8.516, 6.703, 12.513], [1.533, 2.036, 8.222], [3.035, 1.318, 15.191], [8.243, 2.182, 8.432], [1.944, 4.971, 10.424], [2.145, 10.183, 7.244], [6.48, 2.259, 6.452], [1.925, 9.736, 11.059], [10.131, 0.107, 7.674], [10.202, 5.732, 6.748], [9.228, 4.685, 15.561], [7.892, 6.78, 6.035], [8.597, 5.654, 6.979], [3.987, 2.076, 7.262], [8.492, 9.428, 5.797], [9.405, 5.26, 12.574], [2.693, 4.626, 11.838], [3.807, 6.597, 9.654], [8.025, 3.803, 10.688], [5.31, 1.259, 6.893], [0.48, 10.253, 5.238], [3.539, 1.803, 9.816], [3.064, 2.584, 8.46], [1.112, 10.222, 9.712], [5.005, 7.619, 11.895], [2.675, 5.5, 9.095], [4.316, 7.89, 10.483], [9.505, 4.167, 11.222], [3.29, 7.901, 14.108], [7.276, 2.09, 13.474], [2.224, 8.348, 19.759], [3.756, 9.588, 17.888], [7.181, 8.424, 16.367], [5.559, 7.703, 17.38], [9.223, 8.348, 19.758], [5.114, 6.692, 13.677], [2.039, 5.639, 17.436], [3.975, 8.022, 21.572], [3.999, 4.684, 17.751], [2.973, 1.944, 16.738], [0.438, 9.522, 17.784], [2.22, 0.376, 19.558], [0.449, 4.719, 14.37], [0.497, 4.287, 17.954], [4.689, 4.751, 13.6], [5.724, 3.096, 19.758], [8.16, 1.806, 16.522], [9.224, 3.1, 19.761], [5.857, 5.672, 17.391], [5.789, 8.432, 14.906], [3.973, 0.329, 21.512], [0.473, 5.581, 21.522], [3.975, 9.461, 20.041], [6.195, 3.833, 15.909], [7.474, 5.58, 21.517], [2.225, 3.1, 19.756], [2.542, 7.388, 16.75], [7.684, 9.606, 17.876], [4.74, 6.091, 15.684], [8.032, 3.045, 15.033], [0.476, 2.77, 21.571], [7.763, 6.616, 16.73], [5.723, 6.876, 21.148], [0.473, 9.463, 20.042], [4.27, 3.979, 15.285], [7.472, 2.77, 21.573], [2.96, -0.288, 15.557], [0.473, 8.024, 21.571], [9.221, 0.376, 19.561], [1.668, 3.937, 12.892], [0.563, 1.661, 12.87], [5.323, 1.304, 11.844], [9.843, 0.124, 13.173], [9.321, 0.346, 17.395], [9.278, 5.401, 17.449], [9.223, 6.876, 21.148], [9.225, 5.627, 19.564], [3.975, 5.58, 21.52], [5.723, 1.624, 21.147], [5.721, 0.375, 19.561], [0.473, 0.33, 21.514], [2.094, 0.251, 17.532], [7.472, 8.021, 21.572], [1.625, 1.689, 14.543], [5.721, 5.623, 19.564], [0.217, 6.602, 16.985], [9.224, 1.625, 21.147], [2.223, 6.877, 21.151], [0.401, 1.479, 17.347], [7.45, 4.387, 18.001], [0.474, 4.215, 20.048], [5.725, 8.346, 19.755], [3.975, 4.214, 20.046], [7.474, 0.329, 21.518], [4.032, 8.446, 16.151], [7.474, 4.212, 20.046], [2.222, 5.627, 19.567], [2.224, 1.625, 21.143], [7.475, 9.463, 20.044], [3.974, 2.771, 21.571], [0.868, 7.873, 15.906], [2.044, 4.512, 15.661], [7.302, 10.032, 12.823], [1.285, 2.919, 16.777], [6.619, 2.641, 17.515], [6.653, 8.588, 11.538]]}, "run_times": ["melt and quench of 2 cells with the learned potential PET-MAD, 64 runs (150 atoms): 2,123 to 4,184 s each on 4 vCPUs (AMD EPYC, Intel Xeon).", "r²SCAN relaxation, 127 runs (150 atoms): 63 to 584 s each on 16 vCPUs (AMD EPYC, Intel Xeon).", "HSE06 single point, 4 runs (150 atoms): 293 to 664 s each on 16 vCPUs (AMD EPYC)."]}